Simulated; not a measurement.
{"formula": "C11H13NO4", "space_group": "P-1", "property": "relaxed structure and formation energy", "method": {"name": "r²SCAN+rVV10", "program": "dft", "known_error": "On molecular and organic crystals with hydrogen in our tests, none with a Hubbard U, it put 14 formation energies 0.1 eV per atom below their measured enthalpies, and made volumes 5% too small, on average. Its competing phases and elements may have used any of our builds. Put on one zero, their energies agreed within 0.13 meV per atom in nine of ten, but about one magnetic run in fifty ended in another state."}, "notes": ["The hull is built from a list of measured and predicted phases of these elements, in the same method. Most of those were relaxed by a learned potential and then loosely by DFT, which in a few left the potential's cell as it was.", "The formation energy leaves out zero-point energy, which matters with so much hydrogen, and in our tests those of compounds rich in N–H bonds lay 0.06 to 0.19 eV per atom below their measured enthalpies.", "The cohesive energy is relative to free atoms, and not to free molecules.", "An organic compound can lie far above the hull and still keep, since its bonds change only over high barriers.", "The groups are judged by their atoms' distances, and leave out bonds to metals.", "A label such as C1 counts that element's sites, in the structure's order.", "The formation energy is relative to graphite, H₂ molecules, O₂ molecules and N₂ molecules.", "Our list of phases has no other structure of this formula, so none was compared.", "In a crystal of molecules, the gap in r²SCAN+rVV10 was typically 35 to 45% narrower than by G₀W₀ in our tests."], "caution": "Some of these results are doubtful; see the notes after them.", "values": {"formation_energy_eV_per_atom": -0.316, "energy_above_hull_meV_per_atom": 201, "cohesive_energy_eV_per_atom": 4.85, "band_gap_eV": 3.14, "gap_is_direct": false, "least_direct_gap_eV": 3.26, "density_g_per_cm3": 1.48, "volume_Å3_per_atom": 8.61, "magnetic_order": "none", "covalent_groups_of_non_metals_per_formula_unit": {"C11H13NO4": 1}, "dimensions_of_bonding": 0, "is_polar": false, "nearest_neighbours_Å": {"H–N": 1.02, "C–H": 1.08, "C–O": 1.22, "C–N": 1.36, "C–C": 1.38}, "neighbours": {"C1 and C2": "3 H at 1.09 to 1.10 Å and 1 O at 1.42 to 1.44 Å", "C3": "2 O at 1.23 and 1.33 Å (122° apart) and 1 C at 1.47 Å", "C4": "3 C (1 at 1.40, 1 at 1.42 and 1 at 1.47 Å)", "C5": "2 H at 1.10 Å (108° apart), 1 O at 1.41 Å and 1 C at 1.52 Å (O–C–C 111°)", "C6, C9, C10 and C11": "1 H at 1.08 to 1.09 Å and 2 C at 1.38 to 1.40 Å (C–C–C 119 to 122°)", "C7": "1 O at 1.22 Å, 1 N at 1.36 Å and 1 C at 1.52 Å", "C8": "1 N at 1.39 Å and 2 C at 1.40 and 1.42 Å", "H1, H2, H3, H4, H5, H6, H8, H9, H10, H11, H12 and H13": "1 C at 1.08 to 1.10 Å", "H7": "1 N at 1.02 Å, facing 1 O at 1.80 Å (N–H···O 138°)", "O1 and O3": "2 C at 1.33 to 1.44 Å (113 to 115° apart)", "O2 and O4": "1 C at 1.22 to 1.23 Å", "N": "1 H at 1.02 Å and 2 C at 1.36 and 1.39 Å (C–N–C 129°)"}, "lowest_mixture_of_other_formulas": [{"formula": "C", "share_of_atoms": 0.362}, {"formula": "H2O", "space_group": "R-3", "share_of_atoms": 0.31, "formation_energy_eV_per_atom": -1.067, "structure_is_from": "the Materials Project"}, {"formula": "NH3·H2O", "space_group": "Pbca", "share_of_atoms": 0.241, "formation_energy_eV_per_atom": -0.675}, {"formula": "CH4", "space_group": "I-43m", "share_of_atoms": 0.086, "formation_energy_eV_per_atom": -0.258, "structure_is_from": "the Materials Project"}], "energy_above_that_mixture_meV_per_atom": 201}, "structure": {"cell": {"a": 6.946, "b": 8.729, "c": 9.687, "alpha": 69.33, "beta": 98.95, "gamma": 72.05}, "sites": [["C", "2i", 0.1785, 0.4629, 0.3283], ["C", "2i", 0.1995, 0.27, 0.0392], ["C", "2i", 0.2298, 0.1885, 0.5232], ["C", "2i", 0.2528, 1.0032, 0.5624], ["C", "2i", 0.2751, 0.977, 0.0664], ["C", "2i", 0.2532, 0.9422, 0.4472], ["C", "2i", 0.2965, 0.86, 0.9805], ["C", "2i", 0.2739, 0.8852, 0.714], ["C", "2i", 0.2745, 0.7697, 0.4777], ["C", "2i", 0.2998, 0.7096, 0.7446], ["C", "2i", 0.299, 0.6534, 0.6274], ["H", "2i", 0.024, 0.5396, 0.332], ["H", "2i", 0.0471, 0.2851, 0.0631], ["H", "2i", 0.1933, 0.5094, 0.2122], ["H", "2i", 0.1374, 0.9787, 0.1099], ["H", "2i", 0.1894, 0.3976, 0.9573], ["H", "2i", 0.3028, 0.4702, 0.4059], ["H", "2i", 0.2427, 0.0806, 0.7882], ["H", "2i", 0.2352, 1.0343, 0.3321], ["H", "2i", 0.3225, 0.2246, 0.1468], ["H", "2i", 0.2741, 0.7266, 0.3857], ["H", "2i", 0.3234, 0.6182, 0.8612], ["H", "2i", 0.4167, 0.9115, 0.167], ["H", "2i", 0.3195, 0.5166, 0.6544], ["O", "2i", 0.2067, 0.2796, 0.3743], ["O", "2i", 0.2322, 0.2557, 0.6149], ["O", "2i", 0.2501, 0.1501, 0.9697], ["O", "2i", 0.3332, 0.7019, 0.0502], ["N", "2i", 0.2662, 0.9491, 0.8268]], "relaxed_in": "r²SCAN+rVV10", "before_relaxation": {"source": "a measured one from the Crystallography Open Database", "space_group": "P-1", "cell": {"a": 7.149, "b": 8.649, "c": 9.973, "alpha": 67.46, "beta": 89.98, "gamma": 78.35}, "sites": [["C", "2i", 0.1338, 0.4299, 0.344], ["C", "2i", 0.1849, 0.2484, 0.0504], ["C", "2i", 0.207, 0.1613, 0.5435], ["C", "2i", 0.2573, 0.9739, 0.5884], ["C", "2i", 0.2589, 0.9614, 0.0754], ["C", "2i", 0.2764, 0.903, 0.4831], ["C", "2i", 0.291, 0.8449, 0.9933], ["C", "2i", 0.2906, 0.8594, 0.7374], ["C", "2i", 0.3242, 0.7306, 0.5192], ["C", "2i", 0.3411, 0.6838, 0.7714], ["C", "2i", 0.3559, 0.6206, 0.6639], ["H", "2i", 0.0057, 0.4681, 0.3649], ["H", "2i", 0.0742, 0.2344, 0.1046], ["H", "2i", 0.1423, 0.4758, 0.2405], ["H", "2i", 0.1543, 0.9369, 0.1366], ["H", "2i", 0.1644, 0.3637, 0.9787], ["H", "2i", 0.222, 0.4689, 0.3896], ["H", "2i", 0.2458, 0.0393, 0.8125], ["H", "2i", 0.2558, 0.9761, 0.3852], ["H", "2i", 0.2949, 0.2262, 0.1156], ["H", "2i", 0.3355, 0.6873, 0.4467], ["H", "2i", 0.3653, 0.6081, 0.8685], ["H", "2i", 0.3733, 0.9388, 0.1382], ["H", "2i", 0.3874, 0.5027, 0.6889], ["O", "2i", 0.1811, 0.2451, 0.3995], ["O", "2i", 0.1902, 0.237, 0.6248], ["O", "2i", 0.2159, 0.1334, 0.9812], ["O", "2i", 0.33, 0.6892, 0.0586], ["N", "2i", 0.2723, 0.9291, 0.8447]]}}, "measured": ["Measured at an unlisted temperature: a = 7.149 Å, b = 8.649 Å, c = 9.973 Å, α = 67.46°, β = 89.98° and γ = 78.35° (Acta Crystallographica E, 2006; COD 2210004). The relaxed volume is 10.2% smaller. In the measured cell, the relaxed fractional coordinates put the farthest atom 0.68 Å from its measured place."], "notes_on_the_results": {"notes": ["DFT reaches this structure both by itself and after a learned potential has taken the relaxation's first steps. No distortion of lower symmetry was looked for, except any that an order of spins or orbitals brings, so the crystal may be unstable against one.", "The crystal's relaxation moved far from the starting structure.", "Its volume ends 10% smaller than in the measured structure from which it began. The calculation leaves out thermal and zero-point expansion.", "The strongest bonds, judged by their lengths, form separate C₁₁H₁₃O₄N groups, and the shortest contact between those is H–H at 2.12 Å. Between atoms other than H it is C–O at 3.08 Å.", "No moments survive from a start with parallel spins.", "The band gap is indirect, from the zone-boundary point k = (0, 0.5, 0) to the zone-boundary point k = (0.5, 0.5, 0). The least direct gap lies at a point near k = (0.43, 0.53, −0.33). Here k is in the reciprocal axes of the conventional cell."]}, "run_times": {"relaxation_and_ground_state": ["The learned potential PET-MAD, first guess at the structure, which DFT may not use (58 atoms): 39 s on 4 vCPUs (AMD EPYC).", "r²SCAN+rVV10 single point, 2 runs (58 atoms, 24 k-points, spin-polarised): 14 to 19 s each on 16 vCPUs (AMD EPYC).", "r²SCAN+rVV10 relaxation, 7 runs (58 atoms): from 7 s (12 k-points, 2 steps) to 63 s (24 k-points, 19 steps) on 16 vCPUs (AMD EPYC), summing to 3.4 min.", "r²SCAN+rVV10 single point with band energies, 3 runs (58 atoms, 24 k-points): from 12 s (bands at 15 k-points) to 22 s (bands at 106 k-points) on 16 vCPUs (AMD EPYC), summing to 52 s.", "Together these used 80 vCPU-minutes."]}}